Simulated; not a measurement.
{"property": "how strain changes a point defect's energies", "host": "fluorite-type CoSi2", "formula": "CoSi2", "defect": "Ga on a site of Si", "symbol": "Ga_Si", "method": "Plane-wave PAW DFT, in a supercell of 96 sites with 6×6×6 k-points, Methfessel–Paxton smearing of 0.2 eV and the defect's own symmetry, at 0 K and without vibrations, dispersion or spin–orbit coupling. It started on that site and was rattled and relaxed, and no other site was searched. PBEsol relaxed the atoms to 0.005 eV/Å without strain, and to 0.01 at each strain of the series. r²SCAN and RPBE each moved the atoms again, without strain. Each method has its own lattice and elastic constants, and its cutoff's middle is 390 eV in PBEsol, 570 eV in r²SCAN and 390 eV in RPBE. Each relaxed cell was searched for lower electronic states of that symmetry. A strained one starts from the unstrained structure and magnetic order, so another form may come lower under strain. Dipoles come from the stress less the perfect supercell's, averaged over the defect's own symmetry.", "known_error": "On about 4×4×4 k-points the main method (PBEsol, or RPBE in Fe, Co and Ni) missed 63 measured volumes of solutes and vacancies in elemental metals by just over 25% of their mean size on average, with every clear sign right, which narrowly fails a mark that was set beforehand. It was worst in iron and for both vacancies that were checked, whose contractions came out about twice the measured ones. No compound was checked. The series' departures from straight lines depend on the k-mesh, and are unsure.", "definitions": "Strain and stress are positive in tension. The conventional cell's a lies along x and its b in the plane of x and y, and tensors are listed as xx, yy, zz, yz, xz and xy. The elastic dipole is minus the formation energy's slope in the strain, with the atoms' chemical potentials fixed. The relaxation volume is that energy's slope in the pressure, where 1 Å³ is 6.24 meV/GPa. It's the crystal's change of volume at a fixed number of sites. An atom's listed neighbours are only its nearest, and may leave out bonds that are over about a tenth longer. Under biaxial strain the crystal is a film on the named plane with a free face, and under uniaxial stress a bar along the named direction with free sides, both by linear elasticity.", "notes": [], "host_crystal": {"space_group": "Fm-3m", "a_b_c_Å": {"PBEsol": [5.312, 5.312, 5.312], "r²SCAN": [5.315, 5.315, 5.315], "RPBE": [5.391, 5.391, 5.391]}, "volume_per_atom_Å3": {"PBEsol": 12.49, "r²SCAN": 12.51, "RPBE": 13.05}, "bulk_modulus_GPa": {"PBEsol": 194, "r²SCAN": 197, "RPBE": 171}, "elastic_constants_in_PBEsol_GPa": {"C11": 263, "C12": 160, "C44": 96}}, "structure_in_PBEsol": {"point_group_within_0.04_Å": "-43m", "in_words": "One Ga has 4 Co at 2.37 Å, and lies on a site of Si, which in the perfect crystal has 4 neighbours at a mean 2.30 Å.", "nearest_atoms_Å": ["Ga 0.00 0.00 0.00", "Co -1.37 -1.37 -1.37", "Co -1.37 1.37 1.37", "Co 1.37 1.37 -1.37", "Co 1.37 -1.37 1.37"]}, "Bader_charges_and_volumes_in_PBEsol": "Ga +0.44 e and 12.4 Å³; the perfect host's Co -1.17 e and 13.5 Å³; the perfect host's Si +0.58 e and 12.0 Å³", "elastic_dipole_eV": {"PBEsol": [3.9, 3.9, 3.9, 0.0, 0.0, 0.0], "r²SCAN": [4.1, 4.1, 4.1, 0.0, 0.0, 0.0], "RPBE": [4.2, 4.2, 4.2, 0.0, 0.0, 0.0]}, "relaxation_volume_Å3": {"PBEsol": 3.2, "r²SCAN": 3.4, "RPBE": 4.0}, "slopes_of_the_formation_energy": {"meV_per_%_of_biaxial_strain": {"(0 0 1)": {"PBEsol": -30, "r²SCAN": -33, "RPBE": -32}}, "meV_per_%_of_strain_under_uniaxial_stress": {"[1 0 0]": {"PBEsol": -9, "r²SCAN": -10, "RPBE": -10}}}, "agreement_of_the_methods": "Each of the defect's volumes and slopes has 3 methods. Of the 3 that aren't close to zero, they agree on every sign, and their range is a median 9% of the largest size.", "series_in_PBEsol": {"hydrostatic_pressure": {"volume_change_%": [-1.5, 0.0, 1.5], "pressure_GPa": [3.02, 0.0, -2.81], "defect": {"change_in_formation_energy_meV": [59, 0, -58], "mean_distance_from_Ga_to_its_4_nearest_Co_Å": [2.354, 2.367, 2.38]}}, "biaxial_strain_on_(0 0 1)": {"strain_%": [-2.0, -1.0, 0.0, 1.0, 2.0], "stress_GPa": [-4.57, -2.27, 0.0, 2.28, 4.63], "volume_change_per_unit_strain": 0.78, "defect": {"change_in_formation_energy_meV": [55, 29, 0, -31, -62], "mean_distance_from_Ga_to_its_4_nearest_Co_Å": [2.354, 2.36, 2.367, 2.374, 2.381]}}, "uniaxial_stress_along_[1 0 0]": {"strain_%": [-1.0, 0.0, 1.0], "stress_GPa": [-1.47, 0.0, 1.36], "volume_change_per_unit_strain": 0.24, "defect": {"change_in_formation_energy_meV": [9, 0, -10], "mean_distance_from_Ga_to_its_4_nearest_Co_Å": [2.365, 2.367, 2.368]}}}, "run_times": ["PBEsol relaxation, in the DFT code (96 atoms): 43 s on 16 vCPUs (AMD EPYC).", "PBEsol relaxation and search for lower states of the perfect supercell, in the DFT code (96 atoms): 55 s on 16 vCPUs (AMD EPYC).", "PBEsol relaxation and search for lower states, in the DFT code (96 atoms): 198 s on 16 vCPUs (AMD EPYC).", "PBEsol relaxations and searches for lower states under strain of the perfect supercell, in the DFT code, 3 runs (96 atoms): 101 to 382 s each on 16 vCPUs (AMD EPYC).", "PBEsol relaxations and searches for lower states under strain, in the DFT code, 3 runs (96 atoms): 224 to 922 s each on 16 vCPUs (AMD EPYC).", "r²SCAN relaxation and search for lower states of the perfect supercell, in the DFT code (96 atoms): 144 s on 16 vCPUs (AMD EPYC).", "r²SCAN relaxation and search for lower states, in the DFT code (96 atoms): 466 s on 16 vCPUs (AMD EPYC).", "RPBE relaxation and search for lower states of the perfect supercell, in the DFT code (96 atoms): 84 s on 16 vCPUs (AMD EPYC).", "RPBE relaxation and search for lower states, in the DFT code (96 atoms): 186 s on 16 vCPUs (AMD EPYC)."]}